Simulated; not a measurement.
{"formula": "UFe3B2", "space_group": "P6/mmm", "property": "surface energy and work function", "of": {"face": "(1 1 -2 0)", "terminations": ["UFeB2, with 2 Fe at 1.25 Å beneath it as cut", "2 Fe, with UFeB2 at 1.25 Å beneath it as cut"]}, "method": {"name": "r²SCAN on a slab", "program": "dft", "known_error": "In our r²SCAN tests on four faces of Fe and Ni, work functions were 0.25 to 1.0 eV too low, and Fe's mean surface energy matched measurement; other magnets' are untested."}, "notes": ["The slab was started in the crystal's magnetic order, and no other was tried at the face.", "Its f electrons can settle in other orbitals than the crystal's, which isn't checked directly. In our tests that moved a metal's surface energy by about 0.1 J/m², and made an oxide's far too high.", "The surface stress is rough: in our test on one face of a metal, it went from 0.8 to 1.9 N/m with the mesh and the thickness.", "The moments are sizes, for each element's outermost atoms, however deep those lie. Each is within a sphere whose radius is about 0.4 of its atom's shortest bond, so a change in that bond at the face changes the value by that alone.", "The cut breaks 30.7 U–Fe (2.92 Å), 15.4 Fe–B (2.08 Å), 15.4 Fe–Fe (2.51 Å) and 15.4 U–B (2.90 Å) bonds per nm², for the two new faces together.", "The slab's two sides differ, so its energy and stress are their means, and any pair of numbers is in the order of the terminations.", "The slab is bare and stoichiometric. A learned potential (PET-OMat) chose its cut and starting positions, from which r²SCAN relaxed it, with its middle held. A reconstruction may have been missed, and no other thickness was tried.", "The values leave out spin–orbit coupling.", "The remaining notes are on the crystal's structure and ground state.", "r²SCAN puts the magnetic metals Cr, Fe and Co too low in energy beside many of their compounds, so one that has been made can seem unstable, most of all where that element is among its competing phases.", "A partly filled 5f shell has several states in r²SCAN, and a calculation can end in one that is up to 0.1 eV per atom above the lowest, with another gap and another ranking of the magnetic orders. In our tests, r²SCAN's volumes for metals with moments on uranium ran from 4% too small to 7% too large.", "DFT can miss strong correlation in the 5f bands of uranium, so the real states at the Fermi level may be quite different.", "r²SCAN can give a metal moments that are too large, or that the real one lacks, and can choose the wrong order."], "caution": "Some of these results are doubtful; see the notes after them.", "structure": {"cell": {"a": 5.016, "c": 2.997}, "sites": [["U", "1a", 0, 0, 0], ["Fe", "3g", 0.5, 0, 0.5], ["B", "2c", "1/3", "2/3", 0]], "relaxed_in": "r²SCAN", "starting_structure": "a measured one from the Crystallography Open Database", "slab": {"atoms": 30, "thickness_A": 12.5, "surface_cell": {"a": 3.0, "b": 8.69, "gamma": 90.0}}}, "values": {"mean_surface_energy_J_per_m2": 2.56, "work_function_eV": [3.44, 4.23], "mean_tensile_surface_stress_averaged_over_directions_N_per_m": 0.9, "outer_atoms_move_out_from_slab_middle_A": [{"U": -0.21, "Fe": 0.03, "B": -0.21}, {"Fe": 0.06}], "moment_within_spheres_of_topmost_atoms_μB": [{"U": 2.24, "Fe": 2.07}, {"U": 2.22, "Fe": 2.64}], "their_moment_within_spheres_in_the_crystal_μB": [{"U": 1.97, "Fe": 1.3}, {"U": 1.97, "Fe": 1.3}]}, "ground_state": {"method": "r²SCAN", "program": "dft", "energy_above_hull_meV_per_atom": 60, "magnetic_order": "ferrimagnetic"}, "notes_on_the_results": {"notes": ["Those differ slightly, which adds to the error of any difference between the runs, and can by itself fail a check.", "Another cut of this face gives 2.55 J/m².", "The remaining notes are on the crystal's structure and ground state.", "The ground state's moments on uranium are the spins alone, without the orbital moments that spin–orbit coupling brings. The real moments on uranium, and their order, may be quite different, and in many such metals they vanish."]}, "run_times": {"this_property": ["The learned potential PET-OMat, first guess at the structure, which DFT may not use (6 atoms): 8 s on 4 vCPUs (Intel Xeon).", "The learned potential PET-OMat, screening and relaxations of candidate slabs, 4 runs (at most 96 atoms): from 82 s (1 face) to 7.6 min (11 faces) on 16 vCPUs (AMD EPYC), summing to 12 min.", "r²SCAN relaxation in a fixed cell, 4 runs (spin-polarised, cell with vacuum): from 49 s (18 atoms, 104 k-points, 6 steps) to 9.3 min (48 atoms, 40 k-points, 20 steps) on 16 vCPUs (AMD EPYC), summing to 16 min.", "r²SCAN single point, 5 runs (spin-polarised): from 42 s (12 atoms, 1,694 k-points) to 3.4 min (48 atoms, 77 k-points, cell with vacuum) on 16 vCPUs (AMD EPYC), summing to 9.1 min.", "r²SCAN single point, 3 runs (6 atoms, spin-polarised): from 24 s (2,662 k-points) to 96 s (3,458 k-points) on 4 vCPUs, summing to 3.4 min.", "r²SCAN relaxation in a fixed cell (24 atoms, 64 k-points, spin-polarised, cell with vacuum, 6 steps): 3.1 min on 16 vCPUs (AMD EPYC).", "r²SCAN single point (24 atoms, 121 k-points, spin-polarised, cell with vacuum): 2.9 min on 16 vCPUs (AMD EPYC).", "Together these used 12 vCPU-hours.", "These runs were for 5 cuts of its faces together."]}}